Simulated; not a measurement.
{"formula": "C16H10CrO6S", "space_group": "P2_1/m", "property": "spin–orbit splittings at the band edges", "method": {"name": "r²SCAN with spin–orbit coupling", "program": "dft", "known_error": "In our tests on 11 semiconductors with no atom heavier than tellurium, r²SCAN's split-off energies were typically 5% under the measured ones (in Carrier and Wei, arXiv:cond-mat/0403409), while its gaps are usually too narrow, and its spin splittings have had only one test against measurement (Sakano et al., arXiv:1205.3005)."}, "notes": ["The bands, and so the gap, were made self-consistent with spin–orbit coupling, with no atom moved.", "The crystal has an inversion, which with time reversal keeps every level twofold, so no band's spins are split.", "Coordinates of k are in the reciprocal axes of the conventional cell.", "The remaining notes are on the crystal's structure and ground state.", "In a crystal of molecules, the gap in r²SCAN+rVV10 was typically 35 to 45% narrower than by G₀W₀ in our tests."], "values": {"r²SCAN_gap_without_the_coupling_eV": 2.17, "r²SCAN_gap_with_the_coupling_eV": 2.17, "valence_top_at": "zone-boundary point k = (0.5, 0, −0.5)", "conduction_bottom_at": "near k = (0.5, 0.29, −0.08)", "valence_spin_splitting_meV": 0, "valence_spin_splitting_coefficient_α_eV_Å": 0, "conduction_spin_splitting_meV": 0, "conduction_spin_splitting_coefficient_α_eV_Å": 0}, "structure": {"cell": {"a": 9.034, "b": 7.396, "c": 12.255, "beta": 106.5}, "sites": [["Cr", "2e", 0.2216, 0.25, 0.1521], ["H", "2e", 0.0777, 0.25, 0.5976], ["H", "2e", 0.1538, 0.25, 0.3962], ["H", "2e", 0.1808, 0.25, 0.807], ["H", "2e", 0.4628, 0.25, 0.8983], ["H", "2e", 0.6473, 0.25, 0.7839], ["H", "2e", 0.8354, 0.25, 0.1744], ["H", "4f", 0.1698, 0.6294, 0.7019], ["H", "4f", 0.4281, 0.6295, 0.8454], ["C", "2e", 0.0413, 0.25, 0.033], ["C", "2e", 0.2013, 0.25, 0.6378], ["C", "2e", 0.2593, 0.25, 0.7547], ["C", "2e", 0.2707, 0.25, 0.451], ["C", "2e", 0.3045, 0.25, 0.5708], ["C", "2e", 0.3997, 0.25, 0.4123], ["C", "2e", 0.4103, 0.25, 0.2966], ["C", "2e", 0.4195, 0.25, 0.8064], ["C", "2e", 0.4662, 0.25, 0.6244], ["C", "2e", 0.5241, 0.25, 0.7427], ["C", "2e", 0.6155, 0.25, 0.2043], ["C", "2e", 0.7889, 0.25, 0.2473], ["C", "4f", 0.1394, 0.0636, 0.2225], ["C", "4f", 0.2964, 0.0768, 0.0685], ["O", "2e", 0.558, 0.25, 0.3029], ["O", "2e", 0.9299, 0.25, 0.9581], ["O", "4f", 0.0879, 0.5505, 0.2636], ["O", "4f", 0.3287, 0.5221, 0.0065], ["S", "2e", 0.5702, 0.25, 0.5262]], "relaxed_in": "r²SCAN+rVV10", "starting_structure": "a measured one from the Crystallography Open Database"}, "ground_state": {"method": "r²SCAN+rVV10", "program": "dft", "energy_above_hull_meV_per_atom": 354, "magnetic_order": "none"}, "notes_on_the_results": {"notes": ["Without the coupling, neither edge is a threefold level that lies clear of the other bands, so no split-off energy is given.", "The remaining notes are on the crystal's structure and ground state.", "Its volume ends 8% smaller than in the measured structure from which it began. The calculation leaves out thermal and zero-point expansion."]}, "run_times": {"this_property": ["r²SCAN single point, 2 runs (68 atoms): 11 s (60 k-points) and 17 s (12 k-points) on 16 vCPUs.", "r²SCAN single point with band energies, 3 runs (68 atoms, 12 k-points): from 29 s (bands at 22 k-points) to 2.3 min (bands at 61 k-points) on 16 vCPUs (Intel Xeon), summing to 3.6 min.", "r²SCAN+SOC single point with band energies (68 atoms, 12 k-points, with a search for the band edges over many further k-points): 2.1 min on 16 vCPUs (Intel Xeon).", "Together these used 98 vCPU-minutes."]}}